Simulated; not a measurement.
{"material": "amorphous Hf₀.₈Si₀.₂O₁.₄₅N₀.₃₆ on 4H-SiC", "family": "amorphous insulators on GaN and silicon carbide", "design": {"channel": "4H-SiC", "host": "Hf", "guest": "Si", "share": 0.2, "nitrogen": 0.2}, "what": "one cell of amorphous Hf₀.₈Si₀.₂O₁.₄₅N₀.₃₆", "formula": "Hf28N12O52Si7", "method": "Quenched from the melt with the learned potential PET-MAD, which also gave the vibrations, and relaxed with its cell in r²SCAN (our DFT code). The gap with vibrations is from one snapshot, so its difference from the gap at rest is noisy. A gap is at Γ. It passes over one filled level for every 20 anions, and up to as many empty ones that are spread over fewer than ten atoms. The optical permittivity is from r²SCAN in VASP.", "check_against_measurements": {"summary": "Barriers for holes were compared with 18 photoemission values from three groups, mostly of simple oxides on GaN. A change of insulator within one group's values was 0.63 eV off, against 1.03 eV for predicting no change, but among the metal oxides alone it was hardly better than predicting no change. Barriers for electrons failed the same check (1.6 eV off, no better than no change), and oxynitrides, the interface's own dipole and the other properties are unchecked.", "properties": {"barrier for holes": {"bar": "missed, with an error in a change of 0.63 eV, where 0.5 was allowed and predicting no change gives 1.03", "least_change_taken_as_resolved": "0.65 eV"}}, "failed": {"barrier for electrons": "an error in a change of 1.63 eV, against a bar of 0.50 and 1.60 for predicting no change"}}, "known_limit": "Against 12 measured cases on GaN and SiC, ten of this method's conduction edges were within about 0.8 eV, as often high as low. MgO's was about 3 eV too low, and that of an oxide of Al and Ti 1.5 eV too high. So a change in the barrier for electrons between insulators was no better than predicting none.", "caveats": ["By our own rule, a cell is partly crystallised if its cations' strongest Bragg peak is over half a perfect crystal's. Glassy ones have 0.15 to 0.4 of it, and some lie between.", "The hybrid's gaps of these glasses can miss those of real films by about 2 eV either way. Silica's is 9.9 eV against a measured 8.9 (Afanas'ev and Stesmans, 2000), and MgO's barriers on GaN are 2.3 eV for holes and 0.1 for electrons, against a measured 1.2 and 2.8 (Supardan and colleagues, 2019)."], "quench_ps": 13.8, "partly_crystallised": false, "density_g_cm3": 7.794, "optical_permittivity_zz": 4.082, "gap_ev": {"r2scan": 3.851, "hse06": 4.814, "dielectric_dependent_pbe0": 5.526, "dielectric_dependent_pbe0_with_vibrations": 5.282}, "cations": {"Hf": {"anions_around": 6.071, "median_bond_angstrom": 2.111}, "Si": {"anions_around": 4.0, "median_bond_angstrom": 1.665}}, "largest_force_left_ev_angstrom": 0.044, "structure_from_learned_potential": {"lattice_angstrom": [[10.971, 0.0, 0.0], [0.0, 10.971, 0.0], [0.0, 0.0, 10.971]], "sites_fractional": [["O", 0.5964, 0.0428, 0.2932], ["Si", 0.865, 0.822, 0.0181], ["N", 0.9576, 0.2063, 0.7052], ["O", 0.1186, 0.6345, 0.2501], ["Hf", 0.5161, 0.6482, 0.3364], ["Si", 0.0644, 0.6283, 0.6323], ["N", 0.4381, 0.2141, 0.8944], ["Hf", 0.1252, 0.4634, 0.2926], ["O", 0.3657, 0.11, 0.6986], ["O", 0.9666, 0.4506, 0.3771], ["Hf", 0.6238, 0.1633, 0.4288], ["O", 0.3844, 0.3435, 0.5833], ["O", 0.0901, 0.4673, 0.9319], ["O", 0.3904, 0.7484, 0.7016], ["N", 0.8774, 0.3642, 0.8795], ["Hf", 0.4379, 0.0729, 0.196], ["Hf", 0.8435, 0.178, 0.8552], ["Hf", 0.3787, 0.9215, 0.6847], ["N", 0.5351, 0.5218, 0.1802], ["Hf", 0.2056, 0.3554, 0.0248], ["O", 0.1475, 0.8383, 0.3506], ["O", 0.5807, 0.3084, 0.0967], ["Si", 0.6456, 0.4482, 0.0984], ["Hf", 0.4295, 0.3745, 0.256], ["N", 0.9567, 0.8691, 0.8998], ["O", 0.3863, 0.9388, 0.0752], ["O", 0.5158, 0.9645, 0.8238], ["O", 0.2856, 0.4613, 0.1676], ["O", 0.0043, 0.009, 0.5087], ["Si", 0.5667, 0.211, 0.9827], ["O", 0.0707, 0.7027, 0.7659], ["O", 0.857, 0.7665, 0.3571], ["Hf", 0.0414, 0.3629, 0.7724], ["N", 0.1042, 0.8807, 0.1033], ["N", 0.7319, 0.8059, 0.65], ["N", 0.6662, 0.2307, 0.8647], ["O", 0.8627, 0.9064, 0.1497], ["O", 0.2506, 0.9109, 0.5426], ["O", 0.1683, 0.1564, 0.0232], ["Si", 0.2297, 0.7833, 0.4641], ["Hf", 0.925, 0.4963, 0.0214], ["Hf", 0.3696, 0.3812, 0.7797], ["Hf", 0.8691, 0.7557, 0.7724], ["O", 0.6145, 0.3325, 0.3595], ["O", 0.5442, 0.434, 0.728], ["N", 0.207, 0.2848, 0.8226], ["Si", 0.6884, 0.9425, 0.6078], ["O", 0.2858, 0.5252, 0.7234], ["Hf", 0.4024, 0.6022, 0.0479], ["Hf", 0.7201, 0.8916, 0.2891], ["O", 0.3052, 0.9898, 0.2888], ["O", 0.2507, 0.7116, 0.0181], ["O", 0.7447, 0.4929, 0.6167], ["O", 0.2594, 0.3571, 0.3728], ["O", 0.3632, 0.2304, 0.1564], ["O", 0.809, 0.2274, 0.4241], ["O", 0.3547, 0.45, 0.9517], ["Hf", 0.0353, 0.0558, 0.1039], ["Hf", 0.1362, 0.808, 0.9098], ["O", 0.6091, 0.2379, 0.5948], ["O", 0.6321, 0.7793, 0.4029], ["O", 0.4313, 0.2014, 0.3921], ["Hf", 0.1523, 0.0333, 0.4104], ["O", 0.3905, 0.7025, 0.2097], ["O", 0.0558, 0.1018, 0.2733], ["O", 0.8338, 0.5965, 0.8442], ["O", 0.0545, 0.3922, 0.1407], ["Hf", 0.8025, 0.4003, 0.3298], ["Si", 0.3197, 0.266, 0.4755], ["O", 0.494, 0.7191, 0.9538], ["O", 0.751, 0.0528, 0.6971], ["O", 0.5529, 0.6185, 0.5512], ["O", 0.7427, 0.001, 0.476], ["O", 0.6382, 0.4961, 0.9595], ["Hf", 0.5616, 0.8774, 0.9871], ["N", 0.1789, 0.6603, 0.5363], ["Hf", 0.8845, 0.1235, 0.5613], ["O", 0.5727, 0.0779, 0.0509], ["Hf", 0.3656, 0.6141, 0.5929], ["O", 0.9278, 0.6837, 0.5966], ["O", 0.4404, 0.4946, 0.409], ["O", 0.3688, 0.7383, 0.4341], ["O", 0.5446, 0.9866, 0.5928], ["O", 0.6992, 0.5418, 0.3879], ["Hf", 0.7216, 0.4503, 0.8049], ["Hf", 0.2782, 0.1234, 0.8679], ["Hf", 0.9928, 0.7607, 0.2292], ["Hf", 0.5828, 0.4337, 0.5401], ["O", 0.2411, 0.9363, 0.8261], ["Hf", 0.55, 0.1342, 0.7418], ["O", 0.0449, 0.4841, 0.6446], ["O", 0.2146, 0.1713, 0.5066], ["N", 0.9179, 0.6826, 0.0744], ["O", 0.8972, 0.1213, 0.0126], ["O", 0.7362, 0.826, 0.9415], ["Hf", 0.7562, 0.6737, 0.5125], ["O", 0.616, 0.8324, 0.1624], ["Hf", 0.2699, 0.8364, 0.177], ["N", 0.7908, 0.4332, 0.1495]]}, "structure_after_r2scan": {"lattice_angstrom": [[10.926, 0.037, 0.047], [0.037, 11.112, 0.086], [0.047, 0.086, 10.871]], "sites_fractional": [["O", 0.5953, 0.0431, 0.2931], ["Si", 0.8636, 0.8261, 0.0162], ["N", 0.9576, 0.2095, 0.7025], ["O", 0.1048, 0.6257, 0.2541], ["Hf", 0.517, 0.6487, 0.3341], ["Si", 0.064, 0.6299, 0.6366], ["N", 0.4397, 0.2132, 0.8933], ["Hf", 0.1215, 0.4564, 0.2952], ["O", 0.3654, 0.1077, 0.7009], ["O", 0.9638, 0.4426, 0.3824], ["Hf", 0.6281, 0.1633, 0.4257], ["O", 0.3861, 0.3315, 0.5846], ["O", 0.089, 0.4636, 0.935], ["O", 0.3914, 0.753, 0.7127], ["N", 0.8782, 0.3636, 0.8772], ["Hf", 0.4371, 0.0804, 0.196], ["Hf", 0.8446, 0.1805, 0.8556], ["Hf", 0.3784, 0.9241, 0.6853], ["N", 0.5343, 0.5245, 0.1776], ["Hf", 0.2081, 0.35, 0.0313], ["O", 0.1519, 0.8346, 0.3474], ["O", 0.5796, 0.3121, 0.097], ["Si", 0.6448, 0.451, 0.0945], ["Hf", 0.4296, 0.3784, 0.2545], ["N", 0.9532, 0.8743, 0.8947], ["O", 0.3878, 0.9479, 0.0713], ["O", 0.5187, 0.9651, 0.8234], ["O", 0.285, 0.4657, 0.1691], ["O", 0.0079, 0.0059, 0.5206], ["Si", 0.5678, 0.2149, 0.9825], ["O", 0.0678, 0.7018, 0.7707], ["O", 0.8571, 0.7669, 0.3567], ["Hf", 0.0436, 0.3613, 0.772], ["N", 0.1044, 0.8822, 0.1015], ["N", 0.7314, 0.8054, 0.648], ["N", 0.667, 0.2349, 0.8616], ["O", 0.8595, 0.9077, 0.1471], ["O", 0.2541, 0.9088, 0.5407], ["O", 0.17, 0.1514, 0.0291], ["Si", 0.2325, 0.7825, 0.464], ["Hf", 0.9226, 0.5036, 0.0109], ["Hf", 0.3691, 0.3794, 0.7808], ["Hf", 0.8657, 0.7547, 0.7746], ["O", 0.6166, 0.3339, 0.3588], ["O", 0.5434, 0.429, 0.7252], ["N", 0.2079, 0.2828, 0.8289], ["Si", 0.6893, 0.9427, 0.6072], ["O", 0.2869, 0.5216, 0.7203], ["Hf", 0.3962, 0.6027, 0.0475], ["Hf", 0.7177, 0.8922, 0.29], ["O", 0.3047, 0.9927, 0.2867], ["O", 0.249, 0.7154, 0.0175], ["O", 0.7443, 0.4913, 0.614], ["O", 0.2603, 0.3565, 0.3757], ["O", 0.3589, 0.2372, 0.1531], ["O", 0.8114, 0.2241, 0.4185], ["O", 0.3546, 0.4504, 0.9519], ["Hf", 0.0335, 0.0558, 0.1075], ["Hf", 0.1324, 0.8112, 0.9097], ["O", 0.6126, 0.2358, 0.5915], ["O", 0.6316, 0.7774, 0.4022], ["O", 0.4337, 0.2024, 0.3861], ["Hf", 0.1524, 0.0281, 0.4132], ["O", 0.3856, 0.7031, 0.2101], ["O", 0.0475, 0.0931, 0.2793], ["O", 0.8333, 0.5926, 0.8471], ["O", 0.0598, 0.3784, 0.147], ["Hf", 0.8015, 0.4005, 0.3266], ["Si", 0.3215, 0.2611, 0.4742], ["O", 0.4924, 0.7223, 0.9577], ["O", 0.7516, 0.051, 0.6964], ["O", 0.554, 0.6168, 0.5511], ["O", 0.7454, 0.9996, 0.4735], ["O", 0.6339, 0.4955, 0.9533], ["Hf", 0.5602, 0.8767, 0.9874], ["N", 0.1815, 0.665, 0.5432], ["Hf", 0.8858, 0.1226, 0.5616], ["O", 0.5751, 0.0837, 0.0526], ["Hf", 0.3705, 0.6239, 0.6019], ["O", 0.9268, 0.6826, 0.5989], ["O", 0.4432, 0.4942, 0.4083], ["O", 0.373, 0.7384, 0.4365], ["O", 0.5453, 0.9887, 0.591], ["O", 0.7007, 0.5432, 0.3841], ["Hf", 0.7212, 0.446, 0.8012], ["Hf", 0.2792, 0.1212, 0.872], ["Hf", 0.9938, 0.759, 0.2275], ["Hf", 0.5813, 0.4318, 0.5369], ["O", 0.2395, 0.938, 0.8267], ["Hf", 0.5506, 0.1346, 0.7414], ["O", 0.0467, 0.4869, 0.6473], ["O", 0.2173, 0.165, 0.5026], ["N", 0.9201, 0.6883, 0.0695], ["O", 0.8972, 0.126, 0.0153], ["O", 0.7347, 0.8234, 0.9396], ["Hf", 0.7568, 0.6727, 0.5107], ["O", 0.6121, 0.8339, 0.1646], ["Hf", 0.2737, 0.8428, 0.1731], ["N", 0.7919, 0.4381, 0.1441]]}, "run_times": ["r²SCAN and HSE06 on the channel's crystal in our DFT code (8 atoms): 8 s on 16 vCPUs (Intel Xeon).", "melt, quench and vibrations of the glass with PET-MAD, 6 runs (99 atoms): 924 to 2,653 s each on 4 vCPUs (AMD EPYC, Intel Xeon).", "r²SCAN relaxation of the glass in our DFT code, 6 runs (99 atoms): 152 to 981 s each on 16 vCPUs (AMD EPYC, Intel Xeon).", "levels of the glass in our DFT code, once with HSE06 and twice with dielectric-dependent PBE0, 6 runs (99 atoms): 371 to 793 s each on 16 vCPUs (AMD EPYC, Intel Xeon).", "melt and quench of the insulator on the channel with PET-MAD, 10 runs (278 atoms): 1,328 to 3,536 s each on 16 vCPUs (AMD EPYC).", "r²SCAN relaxation of the stack in our DFT code, 10 runs (374 atoms): 224 to 483 s each on 16 vCPUs (AMD EPYC, Intel Xeon)."]}